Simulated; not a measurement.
{"title": "A matched pair for the selective deposition of Ir: Ir(acac)₃, with no inhibitor, on TiN(100) and on Si₃N₄", "precursor": "Ir(acac)₃ [tris(acetylacetonato)iridium]", "co-reactant": "H₂ [hydrogen]", "series": ["Selective deposition: each precursor, with no inhibitor, on two surfaces. The first is bare TiN(100), and the second is amorphous Si₃N₄ with 4.3 NH₂ and 4.3 NH per nm²"], "method": "Plane-wave PAW DFT, on periodic slabs. Learned potentials quenched any glass and proposed the poses and paths, and r²SCAN+rVV10 refined the lowest, so it gives the structures, bond lengths and charges. The other functionals' energies are single points on those structures, with hybrids only where the slab has a gap. A lower pose or path may exist, and only a few sorts of first reaction were searched.", "known_errors": "Such calculations failed our test of whether they predict a measured selectivity. A kinetic rule, which we fixed beforehand, turned their energies into a call of growth on one surface, on the other, or with no selectivity. It was right for 22 of 50 published cases (44%), where always saying “no selectivity” is right for 25. Of the 25 selective cases it got 6 and had 3 backwards, and it called 9 of the other 25 selective. Where all the functionals agreed it was right for 19 of 38. On 24 further cases it got 11, as does that same guess. This tests the slabs, the energies and that rule together, and says nothing of any one energy's accuracy. The simpler comparisons of rates that are given here weren't tested themselves, and neither they nor the methods' agreement should be read as a forecast of whether or where a film grows. Each surface is one small, ideal patch, which is taken to stay as it is. A rate is that of the most reactive site that was found, however scarce, so a face with few such sites can seem as reactive as one with many. Steps, grain boundaries, dirt, later reactions, the precursor's decomposition in the gas and the growth of nuclei are left out, so a ratio of first steps' rates isn't a film's selectivity. This method's transition states missed our check against measurements: r²SCAN+rVV10 put 18 of 19, mostly of small molecules on silicon and metals, lower against the gas than experiments do, and was off by 0.38 eV on average (76% of their mean size, or 3.7 decades in a rate at 250 °C), and rev-vdW-DF2 by 0.30 eV (59%). A second check judged r²SCAN+rVV10's mean errors by pass marks that we fixed beforehand. Its measurements are mostly of small molecules, and its desorptions mostly of weakly bound ones, near 200 K. The 55 free-energy barriers to desorption from metals were 22% off, mostly too high, which passes, but is no better than guessing one value for all (rev-vdW-DF2 was 30% off, mostly too low, and misses). Without Au and Ag r²SCAN+rVV10's error is 32%, which would miss. The 31 on bare oxides and graphite were 18% off, which passes (rev-vdW-DF2 was 29% off, and misses). The 20 prefactors of desorption were 1.5 decades off, mostly too high, which only just passes, but is no better than guessing one value for all. The 16 free-energy barriers to a first reaction on metals were 26% off, mostly too low, which misses (rev-vdW-DF2 was 26% off, mostly too low, and misses). The 14 free-energy barriers to a layer's decomposition on metals were 51% off, mostly too high, which misses, and is no better than guessing one value for all (rev-vdW-DF2 was 50% off, and misses). The worst was four times too high, in a perfect layer that left its fragments no free site, and 3 more layers gave no value. The 10 chances that a precursor reacts at a collision were 4.2 decades off, too high in 8, which misses, and is no better than guessing one value for all (rev-vdW-DF2 was 4.0 decades off, too high in 8, and misses). About half of those references are our estimates from the dose that saturates a face, whereas the calculation is for its best site. The 12 chances that H₂ or CH₄ reacts at a collision with a metal were 1.6 decades off, too high in 12, which passes (rev-vdW-DF2 was 1.0 decades off, too high in 10, and passes). The 43 full layers' densities were 27% off, which misses. On metals the outcome was right for 42 of 43 molecules that react on heating, and 18 of 27 that leave whole, which misses. Another 5 of its slowest cases hadn't ended. No rate was checked for a precursor of Mo, Ru or Hf, on a native oxide, or for any precursor on a layer. The Si₃N₄ slab isn't in its lowest form. The values here count from the slab as it was prepared, unless they say otherwise.", "definitions": "Energies are electronic ones, in eV, with no zero-point term. A binding energy, a top and a reaction energy count from the surface and the molecule apart, and are negative where they lie lower. A reaction's top is its highest saddle, or what stands in for one, and its products may lie higher still. Its barrier is that top above the whole molecule's bound state, as it's given. No barrier was searched between that state and the gas or a path's start, so the desorption barrier is taken as the binding's size. A reaction's values are those of the site where its path was followed, and its product may lie lower at another. A table of the fastest reaction's rates takes each method's own fastest at each temperature. A star marks what is bound to the surface, and ·H a molecule or ligand that has taken up a hydrogen.", "rates": {"about": "Rates are by transition-state theory, from each named method's energies on r²SCAN+rVV10's structures, with a value for each temperature. The spread is the range of the methods' logarithms. rev-vdW-DF2 and optB88-vdW are close kin, so their agreement shows little. Gases are ideal, with their translation, rigid rotation, symmetry number and spin. Calculated vibrations are r²SCAN+rVV10's harmonic ones, of the whole molecule and of the surface's light atoms that it engages. A small imaginary one counts as real, and any under 50 cm⁻¹ is raised to that. Estimated vibrations come from a rule of ours, which turns a gas's rigid motions into soft vibrations and is fitted to calculated ones, so their prefactors are only typical ones. On 919 calculated states, most of them outside that fit, it misses the free energy's thermal part by 12% on average (about 13-fold in a rate at 280 °C), and by far more with bulky ligands, so it's shifted to match a like calculated state where there is one. Every site is taken to cover 0.2 nm², to match the calculated one, to ignore its neighbours and to trap each molecule that strikes it while it's empty. Desorption follows from that by detailed balance. “At once” marks a constant over kT/h, about 10¹³ s⁻¹, where this theory fails and no spread is given. A reaction's rate is how fast an unreacted site is converted for good, if that were its only reaction. A product can fall back until its by-product leaves, or until a further step uses it up, which is assumed to take a second. Only the time that a site spends unreacted is counted, so a rate can exceed that step's. An H atom that splits off an arriving molecule on a metal is assumed not to return. The rate includes the wait for a molecule, so it can't exceed the collisions, and methods that all reach that limit may still differ on the barrier. Tunnelling, other conformers and a weakly bound molecule's free gliding are left out, so the spread isn't the whole error. These are single steps on an ideal face, and not rates of growth.", "celsius": [150, 250, 350], "pressures_Pa": {"precursor": 10, "co-reactant": 100}}, "surfaces": {"TiN(100)": {"is": "bare TiN(100)", "work_function_eV": {"r²SCAN+rVV10": 2.78}}, "Si₃N₄": {"is": "amorphous Si₃N₄ with 4.3 NH₂ and 4.3 NH per nm²", "note": "This is one patch of 1.2 nm² of one glass, whose sites differ from each other and from other patches'. Its top has tetrahedra that share an edge, which may be unusually reactive.", "slab's_band_edges_from_the_vacuum_eV": {"r²SCAN+rVV10": {"highest_filled": -4.53, "lowest_empty": -0.76}, "HSE06-D3(BJ)": {"highest_filled": -5.15, "lowest_empty": -0.75}}}}, "precursor_on_the_clean_surfaces": {"TiN(100)": {"cell": "1.78 nm², 160 atoms before the gas, 3×3 k-points and 570 eV", "doubts": ["Some of these results are doubtful; see the notes after them."], "whole_molecule": {"held_by": "5 bonds between its O and the face's Ti, 1 bond between its Ir and the face's N and 1 bond between its C and the face's Ti", "shortest_distances_Å": {"its O to the face's Ti": 2.0, "its Ir to the face's N": 2.13, "its C to the face's Ti": 2.42}, "its_most_stretched_bond": "Ir–O, by 137%", "bader_charge_of_the_bound_molecule_e": -1.69, "binding_energy_eV": {"r²SCAN+rVV10": -3.85, "rev-vdW-DF2": -3.05, "optB88-vdW": -3.55, "spread": "0.80 eV (21%)"}, "vibrations": "calculated", "desorption": {"log10_prefactor_per_second_at_250_C": 21.9, "log10_rate_constant_per_second": {"r²SCAN+rVV10": [-24.4, -15.5, -9.5], "rev-vdW-DF2": [-14.9, -7.8, -3.1], "optB88-vdW": [-20.8, -12.6, -7.1], "spread": [9.5, 7.7, 6.4]}}}, "fastest_reaction_by_r²SCAN+rVV10_at_250_C": {"equation": "Ir(acac)₃ → IrC₅H₇O₂* + C₅H₇O₂* + C₅H₇O₂*, in which further bonds part too", "doubts": ["Some of these results are doubtful; see the notes after them."], "sort": "scission of its Ir–acac bond", "lengths_at_its_top_Å": {"Ir–O, parting": 2.19}, "bader_charge_of_the_gas's_atoms_at_its_end_e": -2.4, "barrier_eV": {"r²SCAN+rVV10": 0.28, "rev-vdW-DF2": 0.15, "optB88-vdW": 0.16, "spread": "0.13 eV (46%)"}, "reaction_energy_eV": {"r²SCAN+rVV10": -5.56, "rev-vdW-DF2": -4.76, "optB88-vdW": -5.36, "spread": "0.80 eV (14%)"}, "vibrations": "calculated", "log10_prefactor_per_second_at_250_C": 14.0, "notes_on_the_results": {"doubts": ["Bonds other than its own changed too, and the energies include that.", "Its reaction energy is that of a lower form of the product, to which no way was calculated."]}}, "log10_rate_of_the_fastest_reaction_per_site_per_second": {"r²SCAN+rVV10": [4.1, 4.0, 4.0], "rev-vdW-DF2": [4.1, 4.0, 4.0], "optB88-vdW": [4.1, 4.0, 4.0], "spread": [0.0, 0.0, 0.0]}, "notes_on_the_results": {"doubts": ["The bound molecule has a bond far longer than in the gas (Ir–O, by 137%), so it's only loosely called whole. Its binding, and the barriers that count from it, are those of a molecule that has already opened or partly come apart."]}}, "Si₃N₄": {"cell": "2.33 nm², 210 atoms before the gas, 1×1 k-points and 570 eV", "whole_molecule": {"held_by": "2 hydrogen bonds between its O and the face's H", "shortest_distances_Å": {"its O to the face's H": 2.24}, "bader_charge_of_the_bound_molecule_e": -0.04, "binding_energy_eV": {"r²SCAN+rVV10": -1.07, "rev-vdW-DF2": -0.89, "optB88-vdW": -1.22, "HSE06-D3(BJ)": -1.24, "ωB97M-V": -1.18, "spread": "0.35 eV (33%)"}, "vibrations": "calculated", "desorption": {"log10_prefactor_per_second_at_250_C": 19.2, "log10_rate_constant_per_second": {"r²SCAN+rVV10": [7.7, 10.0, 11.4], "rev-vdW-DF2": [9.9, 11.7, 12.9], "optB88-vdW": [5.9, 8.5, 10.2], "HSE06-D3(BJ)": [5.8, 8.4, 10.1], "ωB97M-V": [6.4, 8.9, 10.5], "spread": [4.1, 3.3, 2.8]}}}, "fastest_reaction_by_r²SCAN+rVV10_at_250_C": {"equation": "N–H* + Ir(acac)₃ → N–Ir(acac)₂* + Hacac", "sort": "exchange of its acac with the face's N–H", "lengths_at_its_top_Å": {"N–H, parting": 1.01, "H–O, forming": 3.17, "Ir–N, forming": 2.8}, "barrier_eV": {"r²SCAN+rVV10": 1.77, "rev-vdW-DF2": 1.71, "optB88-vdW": 1.69, "HSE06-D3(BJ)": 1.84, "ωB97M-V": 1.75, "spread": "0.15 eV (8%)"}, "reaction_energy_with_the_by_product_in_the_gas_eV": {"r²SCAN+rVV10": 1.17, "rev-vdW-DF2": 1.07, "optB88-vdW": 0.9, "HSE06-D3(BJ)": 0.95, "ωB97M-V": 1.13, "spread": "0.27 eV (23%)"}, "desorption_barrier_of_the_by_product_eV": {"r²SCAN+rVV10": 1.41, "rev-vdW-DF2": 1.18, "optB88-vdW": 1.36, "HSE06-D3(BJ)": 1.34, "ωB97M-V": 1.5, "spread": "0.32 eV (23%)"}, "vibrations": "calculated", "log10_prefactor_per_second_at_250_C": 12.1}, "log10_rate_of_the_fastest_reaction_per_site_per_second": {"r²SCAN+rVV10": [-12.4, -10.7, -9.5], "rev-vdW-DF2": [-13.9, -11.9, -10.5], "optB88-vdW": [-9.7, -8.5, -7.6], "HSE06-D3(BJ)": [-11.3, -9.8, -8.8], "ωB97M-V": [-10.9, -9.5, -8.5], "spread": [4.2, 3.4, 2.9]}}}, "co_reactant_on_the_clean_surface": {"TiN(100)": {"cell": "1.16 nm², 104 atoms before the gas, 3×3 k-points and 510 eV", "whole_molecule": {"held_by": "no bond or hydrogen bond, going by distances", "shortest_distances_Å": {"its H to the face's Ti": 2.24}, "bader_charge_of_the_bound_molecule_e": -0.02, "binding_energy_eV": {"r²SCAN+rVV10": -0.18, "rev-vdW-DF2": -0.12, "optB88-vdW": -0.13, "spread": "0.06 eV (33%)"}, "vibrations": "calculated", "desorption": {"log10_rate_constant_per_second": {"r²SCAN+rVV10": ["at once", "at once", "at once"], "rev-vdW-DF2": ["at once", "at once", "at once"], "optB88-vdW": ["at once", "at once", "at once"]}}}, "fastest_reaction_by_r²SCAN+rVV10_at_250_C": {"equation": "H₂ → H* + H*, on the face's metal atoms", "doubts": ["Some of these results are doubtful; see the notes after them."], "sort": "scission of its H–H bond on the face's metal atoms", "lengths_at_its_top_Å": {"H–H, parting": 1.4}, "bader_charge_of_the_gas's_atoms_at_its_end_e": -1.01, "barrier_eV": {"r²SCAN+rVV10": 1.18, "rev-vdW-DF2": 1.27, "optB88-vdW": 1.26, "spread": "0.09 eV (8%)"}, "top_eV": {"r²SCAN+rVV10": 1.01, "rev-vdW-DF2": 1.16, "optB88-vdW": 1.13, "spread": "0.15 eV (15%)"}, "reaction_energy_eV": {"r²SCAN+rVV10": 0.34, "rev-vdW-DF2": 0.64, "optB88-vdW": 0.52, "spread": "0.30 eV (88%)"}, "vibrations": "calculated", "log10_prefactor_per_second_at_250_C": 12.2, "notes_on_the_results": {"doubts": ["By r²SCAN+rVV10 at 250 °C its H could return within a second, so its rate holds only if that H is carried off."]}}, "log10_rate_of_the_fastest_reaction_per_site_per_second": {"r²SCAN+rVV10": [-7.3, -5.1, -3.6], "rev-vdW-DF2": [-9.1, -6.6, -4.8], "optB88-vdW": [-8.8, -6.3, -4.6], "spread": [1.8, 1.5, 1.2]}, "other_reactions": [{"equation": "H₂ → H* + H*, with one H going to the face's N", "r²SCAN+rVV10": {"top_eV": 0.68, "reaction_energy_eV": 0.59}, "notes_on_the_results": {"doubts": ["At 250 °C its product mostly falls back."]}}]}}, "comparison": {"about": "These are calculated steps on ideal slabs, and no forecast of whether or where a film grows, even where the methods agree. A rule that we built on such steps called 22 of 50 published cases of selective deposition rightly (44%), where always saying “no selectivity” gets 25. What follows comes from the same states as the rates above. The precursor's uptake is how often an empty site gains it for at least a second. Where the bound molecule stays that long, every collision is assumed to count, less any that a calculated saddle before that state turns back. Otherwise it's the collisions times the chance of its likeliest reaction that leaves its central atom there. It has a range where a product can fall back or carry that atom off, or where the whole molecule, if it ignored its neighbours, would fill most sites but leaves within a second, as the further step that uses that state up takes a second or no time. Where r²SCAN+rVV10 has a by-product leave within that second, its calculated exit is the further step, and gives no range.", "log10_of_the_precursor's_uptake_on_TiN(100)_over_that_on_Si₃N₄": {"r²SCAN+rVV10": [16.5, 14.7, 13.5], "rev-vdW-DF2": [18.0, 15.9, 14.5], "optB88-vdW": [13.7, 12.5, 11.6], "spread": [4.3, 3.4, 2.9]}, "at_250_C": "By r²SCAN+rVV10, on TiN(100) the precursor binds by 3.8 eV and stays, and is assumed to be taken up at every collision, which is an upper limit, as any barrier on its way in is left out. On TiN(100) its bound state already has a bond far longer than in the gas, and so is partly reacted. On Si₃N₄ the precursor is taken up by reacting (N–H* + Ir(acac)₃ → N–Ir(acac)₂* + Hacac), at under 10^-10 s⁻¹. Its calculated uptake is at least tenfold faster on TiN(100) by all 3 methods."}, "run_times": {"about": "Measured hours of all the calculations that this pair draws on, most of which other records share. A card is a GPU.", "programs": ["dft", "dft", "PET-MAD-S 1.6.0", "dft-python", "simple-dftd3 1.7"], "r²SCAN+rVV10": {"core_hours": 2043.56}, "rev-vdW-DF2": {"core_hours": 63.18}, "optB88-vdW": {"core_hours": 83.48}, "HSE06-D3(BJ)": {"core_hours": 19.79}, "ωB97M-V": {"core_hours": 236.51, "card_hours": 0.01}, "searches, and other runs": {"core_hours": 442.94, "card_hours": 0.1}}}